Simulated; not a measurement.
{"formula": "Ca6GaN5", "space_group": "P6_3/mcm", "property": "point defect", "of": {"defect": "Ga vacancy"}, "method": {"name": "r²SCAN supercell at one k-point, searched from several starting structures in PBEsol, corrected for its size, and set against HSE06's band edges", "program": "VASP 6.6.1, with our DFT code for the band edges and the permittivity, and pydefect 0.10.1 for the correction"}, "notes": ["Charges from +3 to −3 were calculated, in a supercell of 72 atoms whose images lie 10.9 Å apart. There, at one mean-value k-point, away from Γ, VASP relaxed 33 defect structures with PBEsol, and then, with r²SCAN, the best at each charge that the defect held. A relaxation stops, often at its first step in the second functional, once it is predicted to gain under 4 meV more in the first or 8 meV in the second, and that gain is counted. One that runs out of steps may have up to 50 meV left. The size correction (after Kumagai and Oba) uses a static permittivity of 13.4 to 14.7 by axis.", "Only the nearest neighbours are listed, so longer bonds may be left out."], "caution": "Some of these results are doubtful; see the notes after them.", "values": {"host_band_gap_eV": 1.63, "stable_charges": null, "transition_levels": [{"charges": "+3/+2", "above_valence_band_eV": 1.17, "below_conduction_band_eV": 0.46}, {"charges": "+2/+1", "above_valence_band_eV": null, "below_conduction_band_eV": null}], "formation_energy_with_fermi_level_at_valence_band_top_eV": {"+3": -0.79, "+2": 0.38, "+1": null, "0": 3.2}, "formation_energy_with_fermi_level_in_mid_gap_eV": 1.65, "growth_for_these_energies": {"favours_the_defect": "most", "chemical_potentials_from_elements_at_0_K_eV": {"Ga": -1.15}, "in_equilibrium_with": ["N₂ gas at 1000 K and 1 bar", "solid Ca₃N₂ from the Materials Project"]}, "opposite_growth": {"chemical_potentials_from_elements_at_0_K_eV": {"Ga": -0.59}, "in_equilibrium_with": ["solid Ca₃GaN₃ from the Materials Project", "solid Ca₅Ga₂N₄ from the Materials Project"], "adds_to_formation_energy_eV": 0.56}, "unpaired_electrons": {"+3": 0, "+2": 1}}, "structure": {"cell": {"a": 6.287, "c": 12.131}, "sites": [["Ca", "12k", 0.4099, 0, 0.1228], ["Ga", "2a", 0, 0, 0.25], ["N", "4d", "1/3", "2/3", 0], ["N", "6g", 0.7036, 0, 0.25]], "relaxed_in": "r²SCAN", "starting_structure": "a calculated one from the Materials Project"}, "ground_state": {"method": "r²SCAN", "program": "our DFT code", "energy_above_hull_meV_per_atom": 0, "magnetic_order": "none"}, "notes_on_the_results": {"notes": ["Aligned by the mean electrostatic potential, HSE06's valence-band top lies 0.47 eV below r²SCAN's, and its conduction-band bottom 0.10 eV above r²SCAN's, whose gap is 1.06 eV with the supercell's settings. Unless it is said below, a deep level stays put while those edges move, so its depth changes by that edge's shift.", "The level (+2/+1) isn't given: a further electron may well be held like the one before it, but this method can't show how deeply. Whatever that state's energy, the charges +2 and 0 cross 1.41 eV above the valence-band top and 0.22 eV below the conduction-band bottom. At a charge of +2 the electron has a wide orbital made of the band's own states, so that electron's energy is counted from the conduction-band bottom, and moves with it from r²SCAN to HSE06.", "At a charge of 0, with one unpaired electron and 76% of the atoms' spin on two N, one N atom nearby moves 2.7 Å, into the empty site, and then has 1 N at 1.26 Å. At a charge of +2, with one unpaired electron and 36% of the atoms' spin on three Ca and one N, one N atom nearby moves 1.9 Å, into the empty site, and then has 2 N at 1.33 Å. At a charge of +3, one N atom nearby moves 1.9 Å, into the empty site, and then has 2 N at 1.31 Å.", "At a charge of +1 it or the atoms near it can rearrange, but the best such structure that was found misses being stable by 0.24 eV where it comes nearest: one N atom nearby moves 2.3 Å, into the empty site, and then has 1 N at 1.25 Å.", "The following capture's numbers are only for information, and aren't settled, since a carrier has a wide orbital, which so small a cell confines. At a charge of +2 the defect can capture a hole from the valence-band top, which frees 1.17 eV. The atoms then move, by 8.0 amu^½ Å in mass-weighted distance, and give 0.28 eV to phonons, so the emission peaks at 0.90 eV. Of that relaxation, 0.10 eV is the correction for the cell's size, mostly for the ions' polarisation beyond it. The motion and its forces are only those within the cell. By the forces that set off that motion, the phonons' mean energy is 41 meV, and so the Huang–Rhys factor is 6.9. That makes the band 0.25 eV wide at half its height in the cold, and 0.31 eV at 300 K. The two states' parabolas cross 0.72 eV up, which is the classical barrier to capture without light. Any error in HSE06's gap passes into these energies.", "At a charge of −1 or above, the vacancy's holes can bond the anions around it in many ways. So further starting structures brought those anions together, or moved one towards the empty site. The most promising new structures, if any, were also relaxed in r²SCAN, and count where it finds them clearly lower. A still lower one isn't ruled out. Not every starting structure settled in the search for a distortion that traps an electron at a charge of +1, so a lower state at a charge of 0 may have been missed.", "These further numbers aren't settled. By r²SCAN's own states, at +3, +2, +1, 0, −1, −2 and −3, (+2/+1) lies 0.02 eV inside the conduction band. A carrier in a wide orbital is counted from its band edge there, and moves with it from r²SCAN to HSE06. The energy of so spread an electron depends on the cell. At its one k-point, the perfect crystal's lowest empty level lies 0.41 eV above the conduction-band bottom. At a charge of 0 the search for a trapped electron found one that is bound by 0.24 eV, but its level reached the gap's other edge, where this method can't follow it. The distortion that traps the electron costs 0.47 eV, so that its light would peak at 0.92 eV.", "With the Fermi level at the valence-band top, N on Ga's site and a distant vacancy of N together cost 0.5 eV less, so there this vacancy may turn into such a pair. Whether a charge more negative than +1 is stable isn't known, since that turns on an energy that this method can't give.", "These numbers aren't settled, and are only for information. The charges that came out stable are +3, +2 and 0. With the Fermi level at the valence-band top, the formation energy came out at 1.91 eV or less at a charge of +1, 5.35 eV at −1, 7.13 eV at −2 and 9.29 eV at −3. A bound isn't a run's energy, but that of the next charge with a weakly bound carrier added. Counted from the valence-band top, the runs put the level (+2/0) at 1.41 eV.", "N₂ is taken as no richer than at 1000 K and 1 bar, and all else is at 0 K. With the Fermi level less than 0.26 eV above the valence-band top its energy is below zero, so it would form until it had pushed the Fermi level back.", "The remaining notes are on the crystal's structure and ground state.", "At its size, the gap in r²SCAN is typically 20 to 40% too narrow, by our tests, and can be under half the real one."], "on_the_method": {"known_error": "This sort of defect wasn't checked systematically, but donors' levels deeper than 0.1 eV were 0.4 eV from measured ones on average, and anion vacancies' 0.6 eV; formation energies were 0.5 eV off for Schottky and Frenkel pairs, nearly all in halides, and a like calculation of neutral oxygen vacancies was 0.8 eV off."}}, "run_times": {"this_property": ["Our DFT code, r²SCAN single point (24 atoms, 32 k-points): 11 s on 4 vCPUs (AMD EPYC).", "Our DFT code, HSE06 single point with band energies (24 atoms, 75 k-points, bands at 1 k-point): 2.5 min on 16 vCPUs (AMD EPYC).", "Our DFT code, r²SCAN single point with band energies (24 atoms, 75 k-points, bands at 4 k-points): 15 s on 4 vCPUs (AMD EPYC).", "Our DFT code, r²SCAN DFPT Γ-point phonons, permittivity and Born charges with their ground state (24 atoms, 75 k-points, further k-points of its own for the field's response): 82 s on 16 vCPUs (AMD EPYC).", "pydefect, finite-size charge corrections, 46 runs: 2 to 4 s each on 4 vCPUs, summing to 1.8 min.", "Its runs, timed or not, include those on the perfect crystal, and any on an element, but not those behind its hull of competing phases."]}}